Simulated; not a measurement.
{"formula": "LaSi2P6", "space_group": "Cmc2_1", "property": "surface energy and band edges", "of": {"face": "(0 1 0)", "termination": "3 P, with LaP3 at 0.34 Å beneath it as cut"}, "method": {"name": "r²SCAN on a slab, with HSE06 for the band edges that are marked so", "program": "dft", "known_error": "In our tests on ten faces, ionisation energies were on average 0.4 eV off in HSE06 and 0.8 in r²SCAN, and up to 1.1 and 1.7 too low (MgO), and seven faces' affinities 0.3 and 0.4 eV off on average, and up to 0.9 and 1.2; the surface energy is untested."}, "notes": ["The band edges are the crystal's own, and leave out the face's states in the gap.", "The cut breaks 7.5 La–P (3.14 to 3.23 Å) and 3.8 P–P (2.22 Å) bonds per nm², for the two new faces together.", "The slab is bare and stoichiometric. A learned potential (PET-OMat) chose its cut and starting positions, from which r²SCAN relaxed it, with its middle held. A reconstruction may have been missed."], "caution": "Some of these results are doubtful; see the notes after them.", "structure": {"cell": {"a": 10.183, "b": 28.373, "c": 10.474}, "sites": [["La", "4a", 0, 0.0413, 0], ["La", "4a", 0, 0.234, 0.4611], ["La", "4a", 0, 0.31, 0.9804], ["La", "4a", 0, 0.4187, 0.575], ["Si", "8b", 0.1608, 0.0807, 0.3981], ["Si", "8b", 0.1707, 0.4336, 0.2164], ["Si", "8b", 0.1712, 0.1785, 0.1899], ["Si", "8b", 0.1772, 0.1649, 0.8569], ["P", "4a", 0, 0.0429, 0.2981], ["P", "4a", 0, 0.0774, 0.7182], ["P", "4a", 0, 0.1554, 0.7239], ["P", "4a", 0, 0.2267, 0.1732], ["P", "4a", 0, 0.3173, 0.6979], ["P", "4a", 0, 0.3455, 0.3666], ["P", "4a", 0, 0.4257, 0.9362], ["P", "4a", 0, 0.4683, 0.113], ["P", "8b", 0.1537, 0.0478, 0.5964], ["P", "8b", 0.1553, 0.3547, 0.223], ["P", "8b", 0.1604, 0.458, 0.8238], ["P", "8b", 0.1653, 0.2669, 0.6898], ["P", "8b", 0.1995, 0.4707, 0.4014], ["P", "8b", 0.2035, 0.156, 0.3953], ["P", "8b", 0.2053, 0.1233, 0.0386], ["P", "8b", 0.2063, 0.2415, 0.8851]], "relaxed_in": "r²SCAN", "starting_structure": "a calculated one from the Materials Project", "slab": {"atoms": 144, "thickness_A": 28.4, "surface_cell": {"a": 10.18, "b": 10.47, "gamma": 90.0}}}, "values": {"surface_energy_J_per_m2": 0.71, "ionisation_energy_eV": 5.09, "electron_affinity_eV": 4.0, "ionisation_energy_hse06_eV": 5.29, "electron_affinity_hse06_eV": 3.83, "gap_at_face_eV": 0.9, "empty_surface_states_below_conduction_bottom_eV": 0.19, "tensile_surface_stress_averaged_over_directions_N_per_m": 1.0, "outer_atoms_move_out_from_slab_middle_A": {"P": {"least": -0.76, "greatest": 0.03}}}, "ground_state": {"method": "r²SCAN", "program": "dft", "energy_above_hull_meV_per_atom": 0, "magnetic_order": "none"}, "notes_on_the_results": {"notes": ["Relaxing forms new P–P bonds of 2.27 Å in place of severed ones.", "The surface energy isn't converged with thickness: a thinner slab gives 0.78 J/m².", "The remaining notes are on the crystal's structure and ground state.", "At its size, the gap in r²SCAN is typically 20 to 40% too narrow, by our tests, and can be under half the real one."]}, "run_times": {"this_property": ["The learned potential PET-OMat, first guess at the structure, which DFT may not use (72 atoms): 11 s on 4 vCPUs (Intel Xeon).", "The learned potential PET-OMat, screening and relaxations of candidate slabs, 7 runs: from 7 s (at most 128 atoms) to 5.8 min (at most 200 atoms, 1 face) on 16 vCPUs, summing to 18 min.", "r²SCAN relaxation in a fixed cell, 2 runs (4 k-points, cell with vacuum): 41 s (72 atoms, 6 steps) and 4.5 min (144 atoms, 9 steps) on 16 vCPUs.", "r²SCAN single point (72 atoms, 9 k-points, cell with vacuum): 70 s on 4 vCPUs (Intel Xeon 6975P-C).", "r²SCAN single point (72 atoms, 3×3×3 k-mesh): 4 s on one H100 GPU.", "r²SCAN single point, 3 runs: from 51 s (72 atoms, 24 k-points) to 3.8 min (72 atoms, 180 k-points) on 16 vCPUs (AMD EPYC), summing to 6.1 min.", "r²SCAN relaxation in a fixed cell, 8 runs (cell with vacuum): from 2.2 min (144 atoms, 2 k-points, 9 steps) to 7.5 min (216 atoms, 6 k-points, 7 steps) on 16 vCPUs (AMD EPYC), summing to 34 min.", "r²SCAN relaxation in a fixed cell, 2 runs (216 atoms, cell with vacuum): 5.0 min (8 k-points, 6 steps) and 10 min (12 k-points, 9 steps) on 32 vCPUs (AMD EPYC).", "r²SCAN single point, 25 runs: from 15 s (72 atoms, 4 k-points, cell with vacuum) to 6.0 min (144 atoms, 18 k-points, cell with vacuum) on 16 vCPUs (AMD EPYC), summing to 55 min.", "r²SCAN single point, 5 runs (216 atoms, cell with vacuum): from 5.2 min to 11 min (both of those: 18 k-points) on 32 vCPUs, summing to 40 min.", "r²SCAN single point with band energies, 5 runs: from 14 s (72 atoms, 6 k-points, bands at 1 k-point) to 10 min (216 atoms, 6 k-points, bands at 14 k-points, cell with vacuum) on 16 vCPUs (AMD EPYC), summing to 21 min.", "r²SCAN single point with band energies (216 atoms, 24 k-points, bands at 14 k-points, cell with vacuum): 13 min on 32 vCPUs (AMD EPYC).", "HSE06 single point with band energies (72 atoms, 6 k-points, bands at 3 k-points): 90 s on 32 vCPUs (AMD EPYC).", "HSE06 single point, 5 runs (cell with vacuum): from 96 s (72 atoms, 4 k-points) to 15 min (144 atoms, 4 k-points) on 16 vCPUs (AMD EPYC), summing to 44 min.", "Together these used 86 vCPU-hours and 4 s of an H100.", "These runs were for 7 cuts of its faces together."]}}